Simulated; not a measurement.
{"formula": "Ni5AlSb", "space_group": "P4/mmm", "property": "Bader charges", "method": {"name": "r²SCAN, with Bader's analysis of the density", "program": "our DFT code", "known_error": "In our tests on over 100 crystals, our DFT code's and VASP's mean charges of an element differed by 0.01 e in the median, and by about 0.3 e at most, in perchlorates, where our DFT code's match a calculation with all the electrons."}, "notes": ["Sites are numbered by element in the order of the structure's list, and are given only where an element's atoms differ by 0.05 e or more.", "A Bader charge is not an oxidation state: in a salt it's usually smaller, and in an alloy it also counts how the atoms share the space.", "Our own script averages the atoms' charges, and gives any maximum of the density on a bond between two like atoms of a non-metal or metalloid to those atoms.", "Electrons between the atoms, as in an electride, count as an atom's unless the density has a maximum there.", "The values leave out spin–orbit coupling."], "structure": {"cell": {"a": 3.605, "c": 6.935}, "sites": [["Ni", "1a", 0, 0, 0], ["Ni", "4i", 0, 0.5, 0.2431], ["Al", "1c", 0.5, 0.5, 0], ["Sb", "1b", 0, 0, 0.5]], "relaxed_in": "r²SCAN", "starting_structure": "a calculated one from the Open Quantum Materials Database"}, "values": {"mean_charges_e": {"Ni": -0.45, "Al": 2.05, "Sb": 0.2}, "charges_of_unlike_sites_e": {"Ni1": -0.51, "Ni2": -0.44}, "mean_basin_volumes_Å3": {"Ni": 13.0, "Al": 5.0, "Sb": 19.9}}, "ground_state": {"method": "r²SCAN", "program": "our DFT code", "energy_above_hull_meV_per_atom": 49, "magnetic_order": "none"}, "run_times": {"this_property": ["Our DFT code, r²SCAN single point with Bader charges (7 atoms, 968 k-points): 12 s on 4 vCPUs (AMD EPYC)."]}}